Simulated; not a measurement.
{"formula": "NaYW2O8", "space_group": "I-4", "property": "effective masses", "method": {"name": "r²SCAN without spin–orbit coupling or phonons, as the bare bands' conductivity masses, averaged over each edge's carriers at 300 K", "program": "The DFT code and BoltzTraP2 26.3.1", "known_error": "We have no test on bands as narrow as its holes', whose masses depend strongly on the functional, and whose real carriers often hop as small polarons, while in our tests the electrons' masses of 12 semiconductors were 8% off HSE06's."}, "notes": ["A carrier's mass is the harmonic mean over directions.", "The distance to the next band is the least at one k-point, among the states within 0.1 eV of the edge.", "Spin–orbit coupling on its heavy atoms can change the masses markedly.", "Coordinates of k are in the reciprocal axes of the conventional cell.", "The remaining notes are on the crystal's structure and ground state.", "In a wide-gap oxide of Ti, V, Nb, Ta, Mo or W, the gap in r²SCAN is typically 0 to 15% below the measured edge of absorption, by our tests."], "values": {"electron_mass_mₑ": 2.7, "electron_masses_by_direction_mₑ": {"in the ab plane": 1.8, "along c": 42}, "electron_density_of_states_mass_mₑ": 4.0, "effective_density_of_conduction_states_at_300_K_per_cm3": 2e+20, "conduction_bottom_at": "zone-boundary point k = (0, 0, 1)", "distance_to_the_next_conduction_band_eV": 0.42, "hole_mass_mₑ": 3.5, "hole_masses_by_direction_mₑ": {"in the ab plane": 2.5, "along c": 15}, "hole_density_of_states_mass_mₑ": 7.4, "effective_density_of_valence_states_at_300_K_per_cm3": 5.1e+20, "valence_top_at": "Γ", "distance_to_the_next_valence_band_eV": 0.0}, "structure": {"cell": {"a": 5.199, "c": 11.202}, "sites": [["Na", "2a", 0, 0, 0], ["Y", "2c", 0, 0.5, 0.25], ["W", "2b", 0, 0, 0.5], ["W", "2d", 0, 0.5, 0.75], ["O", "8g", 0.1493, 0.2423, 0.4101], ["O", "8g", 0.1647, 0.7427, 0.8335]], "relaxed_in": "r²SCAN", "starting_structure": "a calculated one from the Open Quantum Materials Database"}, "ground_state": {"method": "r²SCAN", "program": "dft", "energy_above_hull_meV_per_atom": 0, "magnetic_order": "none"}, "notes_on_the_results": {"notes": ["Two bands meet at the valence top, to within 5 meV."]}, "run_times": {"this_property": ["r²SCAN single point with band energies (12 atoms, 75 k-points, bands at 67 k-points): 14 s on 4 vCPUs (AMD EPYC).", "r²SCAN single point with band energies, 4 runs (12 atoms, 75 k-points): from 13 s (bands at 236 k-points) to 23 s (bands at 320 k-points) on 16 vCPUs (AMD EPYC), summing to 65 s.", "BoltzTraP2, band interpolation and Boltzmann transport (12 atoms, 7 bands, 559 irreducible k-points): 8 s on 4 vCPUs (Intel Xeon).", "Together these used 19 vCPU-minutes."]}}